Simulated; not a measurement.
{"formula": "SmCuW2O8", "space_group": "P-1", "property": "band gap", "method": {"name": "HSE06, without phonons or spin–orbit coupling, but for the values that name the coupling", "program": "our DFT code", "known_error": "In our tests on 25 oxides of early transition metals to which it gave 2 to 4 eV, HSE06 missed the measured gap, mostly an edge of absorption, by 0.4 eV on average, and was usually too wide."}, "notes": ["HSE06's band edges were sought on its k-mesh, at points where the ground state's bands lie at or near their edges, and where its own levels pointed to a narrower gap. So a place that symmetry doesn't fix is usually taken from those bands, and is only rough.", "Real 4f levels can lie within the gap, and absorb light below it.", "Coordinates of k are in the reciprocal axes of the conventional cell.", "The remaining notes are on the crystal's structure and ground state.", "Sm is calculated as trivalent, with its 4f electrons held in the core, so their moment and levels are left out. Its PAW file is pslibrary's, regenerated with an added f projector that was set by agreement with VASP.", "r²SCAN binds monovalent Cu in oxides too weakly against divalent Cu and the metal, by about 0.1 eV for each Cu atom in our test against measurement. So it makes Cu₂O unstable against CuO and Cu, though the real one is stable. Sm's empty 4f level may really lie below the conduction band, and narrow the gap.", "The ground state's values with spin–orbit coupling are our DFT code's without it, plus the changes that VASP finds in r²SCAN, since our DFT code can't add it with our PAW files that hold 4f electrons in the core."], "structure": {"cell": {"a": 7.164, "b": 7.343, "c": 7.465, "alpha": 115.18, "beta": 115.29, "gamma": 91.39}, "sites": [["Sm", "2i", 0.1775, 0.2827, 0.4528], ["Cu", "2i", 0.2258, 0.6869, -0.0324], ["W", "2i", 0.2714, 0.3006, 0.0327], ["W", "2i", 0.3526, 0.8965, 0.6998], ["O", "2i", 0.0565, 0.3118, 0.1004], ["O", "2i", 0.1446, 0.9909, 0.8019], ["O", "2i", 0.1771, 0.6393, 0.5521], ["O", "2i", 0.1918, 0.3638, 0.8074], ["O", "2i", 0.2851, 0.9864, 0.5033], ["O", "2i", 0.39, 0.1722, 0.263], ["O", "2i", 0.4672, 0.5352, 0.2639], ["O", "2i", 0.4832, 0.8269, 0.0138]], "relaxed_in": "r²SCAN", "starting_structure": "a measured one from the Crystallography Open Database"}, "values": {"band_gap_eV": 2.6, "gap_type": "indirect, but nearly direct", "valence_top_at": "zone-boundary point k = (0, 0.5, 0)", "conduction_bottom_at": "near k = (0.17, −0.28, 0.31)", "least_direct_gap_eV": 2.62, "least_direct_gap_at": "zone-boundary point k = (0, 0.5, −0.5)", "band_gap_with_spin_orbit_eV": 2.54, "least_direct_gap_with_spin_orbit_eV": 2.56}, "ground_state": {"method": "r²SCAN", "program": "our DFT code", "energy_above_hull_meV_per_atom": 20, "band_gap_eV": 1.43, "band_gap_with_spin_orbit_eV": 1.37, "magnetic_order_without_4f_moments": "none"}, "notes_on_the_results": {"notes": ["The gap with spin–orbit coupling is HSE06's, less the 0.06 eV that the coupling takes from the gap in VASP's r²SCAN on this structure. That is only an estimate. The least direct gap with it is estimated in the same way. The coupling can't be added in our DFT code, since our PAW files with 4f electrons in the core are only scalar-relativistic."]}, "run_times": {"this_property": ["Our DFT code, HSE06 single point with band energies (24 atoms, 48 k-points, bands at 5 k-points): 3.8 min on 32 vCPUs (AMD EPYC)."]}}